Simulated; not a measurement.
{"material": "amorphous Si₃₇Al₃₃La₃₀ oxide", "family": "amorphous high-κ oxides", "design": {"base": "Al", "second": "Si", "second_percent": 37, "third": "La", "third_percent": 30, "fourth": null, "fourth_percent": 0, "nitrogen": 0}, "nominal_atomic_percent": {"Al": 12.29, "La": 11.17, "O": 62.76, "Si": 13.78}, "method": "One cell of this glass, which learned potentials quenched from the melt and DFT then relaxed. One cell's values scatter about the glass's. Springs kept the hot anions from pairing. So fast a quench leaves more disorder than a real glass has, and the composition may really crystallise or unmix. VASP then calculated the cells in r²SCAN+rVV10 at one k-point, without spin. A cell counts as relaxed if no force is over 0.15 eV/Å. A learned potential proposes how the ions follow a strain or a field, and directions in which it slides are pinned. That can leave one cell's modulus a fifth too high. The moduli are Voigt's averages, an upper bound. Neighbours are counted within 1.32 times the cation's usual distance to its three nearest anions, and their means are over the cations. The mean bond length averages each kind of bond's median. The formation energy is from the elements' crystals and molecules, whose runs had their own cutoff and k-meshes, with no correction. The electrons' responses are plain r²SCAN's. The spectrum is of independent electrons on a finer mesh, with the empty bands raised by HSE06's shift. Tauc's line is fitted where α is 30,000 to 200,000 per cm, and no gap is given where it ends well below the cells' lowest transitions. The index is at 633 nm, from ε∞ in a finite field, with that spectrum's dispersion.", "check_against_measurements": {"summary": "Against measurements on dense films and bulk glasses of oxides and oxynitrides, this method's mean error, and its root-mean-square error in a change, were: density 1% low and 5% (45 cases); Young's modulus 18% low and 21% (29 cases); index 1% high and 3% (34 cases); dielectric constant κ 3% low and 37% (76 cases); Tauc gap 13% low and 23% (31 cases, and 1 with no value). Over amorphous materials of all sorts, they were 1% high and 2% for 50 bond lengths, and 1% high and 13% for 53 coordination numbers. No formation energy or thermal conductivity was compared.", "properties": {"density": {"bar": "met", "least_change_taken_as_resolved": "12%"}, "Young's modulus": {"bar": "missed, with an error in a change of 21% (23% among films), against a bar of 11% and 64% for predicting no change", "least_change_taken_as_resolved": "26%"}, "refractive index": {"bar": "missed, with an error in a change of 4.1% among films, against a bar of 3.5% and 19% for predicting no change", "least_change_taken_as_resolved": "7%"}, "dielectric constant κ": {"bar": "missed, with an error in a change of 37% (45% among films), against a bar of 15% and 90% for predicting no change", "least_change_taken_as_resolved": "57%"}, "Tauc gap": {"bar": "missed, with an error in a change of 23%, against a bar of 9% and 39% for predicting no change", "least_change_taken_as_resolved": "26%"}, "mean bond length": {"bar": "missed, with an error in a change of 2.7% among films, against a bar of 2% and 22% for predicting no change", "least_change_taken_as_resolved": "4%"}, "mean coordination number": {"bar": "missed, with an error in a change of 13% (15% among films), against a bar of 10% and 69% for predicting no change", "least_change_taken_as_resolved": "17%"}}}, "known_limit": "In the comparison with measurements, five of nine films with much La or Zr had a calculated κ of 1.6 to 1.8 times the measured one, though two of LaLuO₃ had a third too little. So a rise in κ that comes from adding either may not be real.", "atoms_in_the_cell": {"Al": 13, "La": 11, "O": 64, "Si": 14}, "density_g_per_cm3": 3.817, "youngs_modulus_gpa": 61.959, "mean_coordination": 4.842, "mean_bond_length_angstrom": 2.038, "formation_energy_ev_per_atom": -3.3, "bulk_modulus_gpa": 54.257, "shear_modulus_gpa": 23.655, "failures": [], "structure_from_the_learned_potential": {"cubic_cell_side_angstrom": 11.33, "positions_angstrom": {"Al": [[7.042, 1.254, 6.795], [1.937, 5.501, 3.855], [7.357, 8.761, 4.898], [10.752, 1.687, 6.707], [0.984, 0.41, 2.066], [3.651, 10.466, 3.836], [6.794, 1.641, 3.876], [0.273, 10.141, 6.531], [8.227, 6.896, 9.864], [0.96, 3.647, 1.517], [1.393, 8.984, 3.667], [9.436, 8.303, 7.123], [0.915, 6.943, 6.48]], "La": [[5.702, 7.504, 7.951], [10.512, 10.378, 10.058], [3.85, 9.828, 0.065], [6.403, 1.233, 10.23], [6.292, 4.002, 1.742], [9.537, 2.001, 1.436], [10.082, 4.717, 7.563], [10.185, 6.431, 3.693], [4.624, 3.836, 5.266], [2.208, 4.944, 9.823], [9.586, 10.892, 4.08]], "O": [[8.245, 7.627, 8.243], [6.111, 9.197, 6.046], [8.12, 10.785, 10.255], [9.844, 4.55, 4.837], [9.999, 1.906, 3.851], [6.263, 2.88, 6.609], [5.862, 0.132, 7.457], [7.691, 7.015, 4.713], [4.299, 5.846, 9.028], [10.665, 11.11, 2.024], [2.276, 4.249, 5.03], [3.16, 8.69, 3.953], [1.218, 5.356, 7.265], [5.492, 7.648, 3.705], [4.832, 4.668, 0.023], [1.753, 10.532, 7.331], [0.681, 2.102, 2.199], [5.279, 2.404, 3.55], [0.118, 3.662, 9.284], [7.403, 2.426, 0.413], [4.144, 9.422, 7.502], [5.453, 6.162, 5.989], [1.431, 6.428, 0.016], [8.528, 4.936, 1.486], [7.451, 9.543, 3.337], [10.885, 0.232, 5.855], [10.791, 4.031, 0.603], [10.81, 1.209, 8.376], [7.392, 0.661, 5.212], [2.054, 0.33, 0.649], [0.829, 8.009, 2.334], [5.892, 9.239, 9.878], [8.248, 8.275, 10.94], [1.983, 7.938, 7.388], [9.427, 5.686, 10.271], [0.511, 3.016, 6.537], [4.959, 10.62, 2.695], [2.635, 9.33, 9.602], [0.142, 8.771, 11.223], [6.632, 6.181, 9.945], [7.83, 4.769, 7.747], [2.284, 3.17, 0.355], [4.227, 11.031, 5.352], [3.968, 8.096, 1.508], [10.409, 6.646, 1.199], [3.455, 6.094, 3.294], [10.559, 9.463, 7.818], [8.85, 9.155, 5.697], [10.723, 1.394, 10.841], [7.674, 2.01, 8.341], [10.472, 6.932, 6.652], [1.756, 1.661, 9.702], [7.344, 0.59, 2.534], [1.052, 6.713, 4.748], [0.846, 4.939, 2.675], [7.823, 3.081, 3.863], [9.233, 2.541, 6.267], [5.915, 3.694, 9.199], [0.296, 9.237, 4.987], [3.135, 3.557, 7.35], [4.141, 1.187, 10.875], [6.042, 5.076, 3.744], [1.973, 10.721, 3.214], [6.526, 10.048, 0.826]], "Si": [[6.969, 3.473, 7.968], [2.557, 9.325, 8.006], [9.754, 5.289, 0.5], [6.548, 10.499, 2.391], [4.011, 7.578, 3.009], [0.162, 2.072, 9.577], [0.482, 7.493, 0.791], [2.598, 1.624, 11.107], [5.081, 10.38, 6.54], [5.419, 5.106, 9.95], [6.183, 6.419, 4.564], [1.816, 3.958, 6.58], [7.235, 9.506, 10.745], [9.233, 3.051, 4.675]]}}, "structure_relaxed_by_dft": {"cubic_cell_side_angstrom": 11.276, "positions_angstrom": {"Al": [[7.279, 1.358, 6.73], [1.926, 5.489, 3.869], [7.306, 8.656, 4.81], [10.693, 1.689, 6.655], [0.969, 0.396, 2.068], [3.654, 10.469, 3.851], [6.703, 1.577, 3.855], [0.278, 10.136, 6.436], [8.184, 6.849, 9.817], [0.937, 3.613, 1.59], [1.396, 8.953, 3.652], [9.407, 8.278, 7.081], [0.982, 6.929, 6.523]], "La": [[5.673, 7.485, 7.865], [10.535, 10.303, 10.018], [3.841, 9.783, 0.054], [6.344, 1.111, 10.017], [6.14, 3.843, 1.655], [9.417, 1.988, 1.343], [10.03, 4.735, 7.598], [10.144, 6.444, 3.812], [4.6, 3.718, 5.24], [2.238, 4.875, 9.866], [9.507, 10.84, 4.003]], "O": [[8.221, 7.627, 8.217], [6.128, 9.16, 6.01], [8.144, 10.691, 10.171], [9.696, 4.525, 4.89], [9.834, 1.947, 3.751], [6.291, 2.892, 6.6], [6.059, 0.198, 7.425], [7.655, 6.898, 4.633], [4.241, 5.874, 8.942], [10.605, 11.025, 1.972], [2.285, 4.248, 5.046], [3.163, 8.686, 3.961], [1.268, 5.347, 7.304], [5.477, 7.618, 3.721], [4.681, 4.693, 11.259], [1.792, 10.563, 7.145], [0.688, 2.07, 2.265], [5.166, 2.292, 3.492], [0.13, 3.648, 9.252], [7.273, 2.279, 0.344], [4.206, 9.529, 7.511], [5.445, 6.05, 5.942], [1.383, 6.313, 0.099], [8.401, 4.728, 1.383], [7.426, 9.454, 3.256], [10.814, 0.268, 5.759], [10.749, 3.981, 0.622], [10.83, 1.192, 8.309], [7.358, 0.605, 5.157], [2.04, 0.3, 0.649], [0.813, 7.955, 2.347], [5.879, 9.222, 9.791], [8.184, 8.183, 10.944], [2.071, 7.98, 7.333], [9.394, 5.644, 10.227], [0.427, 3.078, 6.487], [4.945, 10.562, 2.68], [2.541, 9.476, 9.521], [0.068, 8.616, 11.161], [6.572, 6.179, 9.906], [7.779, 4.841, 7.742], [2.291, 3.132, 0.453], [4.318, 11.062, 5.335], [3.962, 8.078, 1.501], [10.286, 6.552, 1.284], [3.406, 6.1, 3.262], [10.528, 9.463, 7.739], [8.832, 9.01, 5.586], [10.727, 1.365, 10.781], [7.739, 2.126, 8.369], [10.477, 6.909, 6.686], [1.817, 1.705, 9.672], [7.331, 0.583, 2.513], [1.077, 6.698, 4.79], [0.793, 4.908, 2.74], [7.625, 3.082, 3.937], [9.075, 2.405, 6.226], [5.838, 3.71, 9.157], [0.253, 9.201, 4.923], [3.096, 3.429, 7.335], [4.161, 1.194, 10.893], [5.898, 5.021, 3.612], [1.969, 10.691, 3.225], [6.489, 10.035, 0.774]], "Si": [[6.941, 3.524, 7.968], [2.592, 9.41, 7.919], [9.673, 5.207, 0.518], [6.524, 10.445, 2.343], [3.996, 7.571, 3.009], [0.211, 2.058, 9.521], [0.422, 7.387, 0.842], [2.61, 1.613, 11.106], [5.197, 10.421, 6.522], [5.346, 5.13, 9.882], [6.137, 6.308, 4.495], [1.8, 3.938, 6.587], [7.227, 9.438, 10.677], [9.079, 3.043, 4.648]]}}, "run_times": ["melt and quench on the learned potential PET-MAD-S 1.6, 2 runs (102 atoms): 4,262 to 7,501 s each on 4 vCPUs (AMD EPYC, Intel Xeon).", "r²SCAN+rVV10 relaxation in VASP, 6 runs (102 atoms): 333 to 1,631 s each on 16 vCPUs (AMD EPYC, Intel Xeon).", "r²SCAN response to a field in VASP, 4 runs (102 atoms): 1,569 to 2,797 s each on 16 vCPUs (AMD EPYC).", "r²SCAN+rVV10 force constants in VASP, 4 runs (102 atoms): 667 to 1,302 s each on 16 vCPUs (AMD EPYC, Intel Xeon).", "r²SCAN+rVV10 elastic constants in VASP, 6 runs (102 atoms): 897 to 2,466 s each on 16 vCPUs (AMD EPYC, Intel Xeon).", "HSE06 levels in VASP, 4 runs (102 atoms): 249 to 370 s each on 16 vCPUs (AMD EPYC, Intel Xeon).", "r²SCAN optical spectrum in VASP, 4 runs (102 atoms): 511 to 1,008 s each on 16 vCPUs (AMD EPYC, Intel Xeon).", "melt and quench on the learned potential PET-MAD-S 1.6 (with VASP's single points, to correct its pressure), 4 runs (102 atoms): 3,894 to 4,117 s each on 4 vCPUs (Intel Xeon).", "r²SCAN response to a field in VASP (again, by damped steps, as the Born charges had missed their sum rule) (102 atoms): 3,054 s on 16 vCPUs (AMD EPYC)."]}